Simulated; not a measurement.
{"formula": "HfTiGe", "space_group": "I4/mmm", "property": "plasma frequency and Fermi velocity", "method": {"name": "r²SCAN", "program": "The DFT code and BoltzTraP2 26.3.1", "known_error": "In our tests on 28 metals, its plasma frequencies missed the measured ones by 13% in the median and were mostly too high, most of all in the magnets Fe and FeSn, at 1.7 and 2.6 times the measured."}, "notes": ["BoltzTraP2 interpolated the bands from 255 irreducible k-points. The sums over the Fermi surface are at 300 K, without spin–orbit coupling. The plasma frequency is Drude's, unscreened. All electrons are taken to have one mean free path λ, which isn't calculated. Correlations that make electrons heavier are left out.", "These are the figures of the magnetic order that is given, and can change much with that order.", "The remaining notes are on the crystal's structure and ground state.", "r²SCAN can give a metal moments that are too large, or that the real one lacks, and can choose the wrong order."], "values": {"plasma_frequency_eV": 3.13, "rms_fermi_velocity_1e5_m_per_s": 3.52, "resistivity_times_mean_free_path_1e-16_ohm_m2": 19.7, "lowest_plasma_frequency_eV": 1.82, "highest_plasma_frequency_eV": 3.61, "resistivity_times_mean_free_path_along_best_axis_1e-16_ohm_m2": 15.7, "resistivity_times_mean_free_path_along_worst_axis_1e-16_ohm_m2": 40.3}, "structure": {"cell": {"a": 3.805, "c": 14.711}, "sites": [["Hf", "4e", 0, 0, 0.1787], ["Ti", "4c", 0, 0.5, 0], ["Ge", "4e", 0, 0, 0.3679]], "relaxed_in": "r²SCAN", "starting_structure": "a calculated one from the Alexandria database"}, "ground_state": {"method": "r²SCAN", "program": "dft", "energy_above_hull_meV_per_atom": 7, "magnetic_order": "antiferromagnetic"}, "notes_on_the_results": {"notes": ["The plasma frequency is 3.61 eV in the ab plane and 1.82 along c, with a root mean square of 3.13. On their own k-mesh, these sums have 0.54 states per eV and atom at the Fermi level.", "The resistivity times λ is 15.7 × 10⁻¹⁶ Ω m² in the ab plane and 40.3 along c, with a harmonic mean of 19.7.", "The remaining notes are on the crystal's structure and ground state.", "The crystal lies 7 meV per atom above another structure of this formula, one from OQMD in space group P-62m."]}, "run_times": {"this_property": ["r²SCAN single point with band energies, 5 runs (12 atoms, 400 k-points, spin-polarised): from 19 s (bands at 45 k-points) to 59 s (bands at 320 k-points) on 16 vCPUs (AMD EPYC), summing to 3.1 min.", "BoltzTraP2, band interpolation and Boltzmann transport, 3 runs (12 atoms, 16 bands): from 5 s (45 irreducible k-points) to 5 s (255 irreducible k-points) on 4 vCPUs (AMD EPYC), summing to 15 s.", "Together these used 50 vCPU-minutes."]}}